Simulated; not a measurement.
{"formula": "Ta5Tc3", "space_group": "P4/mmm", "property": "Bader charges", "method": {"name": "r²SCAN, with Bader's analysis of the density", "program": "our DFT code", "known_error": "In our tests on over 100 crystals, our DFT code's and VASP's mean charges of an element differed by 0.01 e in the median, and by about 0.3 e at most, in perchlorates, where our DFT code's match a calculation with all the electrons."}, "notes": ["Sites are numbered by element in the order of the structure's list, and are given only where an element's atoms differ by 0.05 e or more.", "A Bader charge is not an oxidation state: in a salt it's usually smaller, and in an alloy it also counts how the atoms share the space.", "Our own script averages the atoms' charges, and gives any maximum of the density on a bond between two like atoms of a non-metal or metalloid to those atoms.", "Electrons between the atoms, as in an electride, count as an atom's unless the density has a maximum there.", "The values leave out spin–orbit coupling."], "structure": {"cell": {"a": 3.182, "c": 13.005}, "sites": [["Ta", "1a", 0, 0, 0], ["Ta", "2g", 0, 0, 0.2422], ["Ta", "2h", 0.5, 0.5, 0.3794], ["Tc", "1b", 0, 0, 0.5], ["Tc", "2h", 0.5, 0.5, 0.122]], "relaxed_in": "r²SCAN", "starting_structure": "a calculated one from the Alexandria database"}, "values": {"mean_charges_e": {"Ta": 0.64, "Tc": -1.07}, "charges_of_unlike_sites_e": {"Ta1": 1.05, "Ta2": 0.54, "Ta3": 0.54}, "mean_basin_volumes_Å3": {"Ta": 15.3, "Tc": 18.4}}, "ground_state": {"method": "r²SCAN", "program": "our DFT code", "energy_above_hull_meV_per_atom": 0, "magnetic_order": "none"}, "repeats": [{"of": "Bader's analysis", "report": ["The program critic2 divided VASP's r²SCAN density of our DFT code's structure among the atoms by Bader's method.", "Bader charges, in e, as each element's mean: Ta +0.62 and Tc −1.03.", "Where an element's atoms differ, their charges by site are: Ta1 +1.00, Ta2 +0.52 and Ta3 +0.52."]}], "run_times": {"this_property": ["Our DFT code, r²SCAN single point with Bader charges (8 atoms, 676 k-points): 41 s on 4 vCPUs (Intel Xeon)."]}}